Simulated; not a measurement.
{"formula": "Y2Ge2O7", "space_group": "P4_32_12", "property": "Seebeck coefficient against doping and temperature", "of": {"carriers": "electrons"}, "method": {"name": "Boltzmann equation at a constant relaxation time, on HSE06's bands with spin–orbit coupling, as our own script fitted them to its levels and r²SCAN's", "program": "The DFT code and BoltzTraP2 26.3.1", "known_error": "In our only tests with gaps over 1 eV in r²SCAN, on three oxides and TiCoSb, whose gaps reach 2.2 eV, it fell short of all 14 measured coefficients, typically by a third. Our checks add no k-points between the lines that a note describes, so a value can occasionally be off by several times what they show, above all where many bands cross near an edge, as in a supercell."}, "notes": ["Each mass is that of one parabolic band with as many electrons and the same conductivity or Seebeck coefficient.", "The values without an axis are for grains of all orientations side by side.", "While one sign of carrier conducts, the coefficient depends on how the relaxation time changes with energy, and not on its length. The second set of values has scattering in proportion to the density of states, which in doped crystals missed measurements by more, nearly always falling short, and sometimes had the wrong sign.", "The highest power factor is sought among the dopings of 10¹⁷ to 10²¹ per cm³ that give the coefficient the carriers' own sign, and leave the Fermi level within 0.5 eV of the gap.", "Doping only moves the Fermi level in the static crystal's bands, which is crude at 10²¹ per cm³. Phonon drag and polarons are left out, and whether the crystal can be so doped or so heated isn't calculated.", "The remaining notes are on the crystal's structure and ground state.", "A real form can lie above another if it is made at high pressure or temperature. DFT can also misrank two forms, as r²SCAN puts rutile above anatase, and hcp Co above bcc.", "The gap in r²SCAN is typically 20 to 30% too narrow, by our tests."], "caution": "Some of these results are doubtful; see the notes after them.", "structure": {"cell": {"a": 6.814, "c": 12.411}, "sites": [["Y", "8b", 0.1243, 0.3527, 0.385], ["Ge", "8b", 0.0993, 0.1527, 0.8696], ["O", "4a", 0.196, 0.196, 0], ["O", "8b", 0.0313, 0.077, 0.6264], ["O", "8b", 0.0627, 0.6619, 0.3214], ["O", "8b", 0.143, 0.3151, 0.205]], "relaxed_in": "r²SCAN", "starting_structure": "a measured one from the Crystallography Open Database"}, "values": {"net_doping_per_cm3": [1e+18, 1e+19, 1e+20, 1e+21], "seebeck_coefficient_microvolt_per_K": {"300 K": [-393, -204, -64, null], "600 K": [-484, -289, -118, null], "900 K": [-538, -342, -160, null]}, "seebeck_coefficient_with_scattering_by_density_of_states_microvolt_per_K": {"300 K": [-348, -162, -39, null], "600 K": [-435, -242, -80, null], "900 K": [-486, -290, -114, null]}, "seebeck_coefficient_by_axis_microvolt_per_K": {"a": {"300 K": [-393, -203, -64, null], "600 K": [-483, -288, -117, null], "900 K": [-537, -340, -158, null]}, "c": {"300 K": [-394, -204, -65, null], "600 K": [-485, -290, -120, null], "900 K": [-541, -344, -163, null]}}, "conductivity_over_relaxation_time_1e18_per_ohm_m_s": {"300 K": [0.061, 0.6, 5.7, null], "600 K": [0.058, 0.58, 5.5, null], "900 K": [0.056, 0.56, 5.4, null]}, "conductivity_over_relaxation_time_by_axis_1e18_per_ohm_m_s": {"a": {"300 K": [0.054, 0.53, 5.0, null], "600 K": [0.052, 0.51, 4.9, null], "900 K": [0.049, 0.49, 4.7, null]}, "c": {"300 K": [0.074, 0.74, 7.0, null], "600 K": [0.072, 0.71, 6.9, null], "900 K": [0.069, 0.69, 6.7, null]}}, "fermi_level_above_the_conduction_band_bottom_eV": {"300 K": [-0.05, 0.02, 0.16, null], "600 K": [-0.16, -0.04, 0.15, null], "900 K": [-0.29, -0.11, 0.12, null]}, "conductivity_mass_in_electron_masses": {"300 K": [0.46, 0.47, 0.5, null], "600 K": [0.48, 0.49, 0.51, null], "900 K": [0.5, 0.5, 0.52, null]}, "seebeck_mass_in_electron_masses": {"300 K": [0.46, 0.46, 0.47, null], "600 K": [0.47, 0.47, 0.48, null], "900 K": [0.47, 0.47, 0.48, null]}, "highest_power_factor_over_relaxation_time_1e10_W_per_m_K2_s": {"300 K": 2.8, "600 K": 7.8, "900 K": 14}, "doping_at_that_power_factor_per_cm3": {"300 K": 3e+19, "600 K": 8e+19, "900 K": 1e+20}, "seebeck_coefficient_at_that_power_factor_microvolt_per_K": {"300 K": -132, "600 K": -132, "900 K": -137}, "gap_of_these_bands_eV": 5.82}, "ground_state": {"method": "r²SCAN", "program": "dft", "energy_above_hull_meV_per_atom": 8, "magnetic_order": "none"}, "notes_on_the_results": {"notes": ["The bands are r²SCAN's, corrected by a fit to HSE06's own levels at 34 k-points. Near the edges the fit misses a point that is left out of it by about 2 meV, on average.", "The bands have a gap of 5.82 eV, against a gap of 4.69 eV in r²SCAN with spin–orbit coupling.", "The sums count the calculated bands' states within 1.2 eV of the band edges, with BoltzTraP2's limit on the Fermi function's argument (fd._FD_XMAX) set to 60. For the second set, our script finds the mean squared velocity at each energy in bins of 0.005 meV, on up to eight randomly shifted k-meshes.", "BoltzTraP2 interpolated the bands from 207 k-points that symmetry leaves distinct, and misses further points near the edges by about 2 meV. The crystal's lattice planes lie up to 12.4 Å apart, so each k-point near a band edge was put on a line of 16 across the zone, at right angles to those planes. As a check, the sums were repeated with lines of half as many, and with a Fourier series that is smoother from one line to the next, each time with other random shifts. That changes the given tables of Seebeck coefficients and conductivities by 2% or less, with a coefficient's size taken as at least 86 μV/K and at most 500.", "A null Seebeck coefficient at one doping is where the Fermi level would lie over 0.5 eV beyond the gap, which wasn't calculated.", "The remaining notes are on the crystal's structure and ground state.", "The crystal lies 8 meV per atom above another structure of this formula, one from the Materials Project in space group Fd-3m."]}, "run_times": {"this_property": ["r²SCAN+SOC single point with band energies, 4 runs (44 atoms, 16 k-points): from 41 s (bands at 4 k-points) to 2.0 min (bands at 41 k-points) on 16 vCPUs (AMD EPYC), summing to 4.9 min.", "Gaussian-process model of a hybrid's correction to the bands, 3 runs: 1 to 2 s each on 4 vCPUs (AMD EPYC), summing to 5 s.", "HSE06+SOC single point with band energies, 5 runs (44 atoms, 8 k-points, bands at 6 k-points, light settings): 15 to 20 min each on 8 vCPUs (AMD EPYC), summing to 84 min.", "r²SCAN+SOC single point with band energies, 4 runs (44 atoms, 16 k-points): from 2.0 min (bands at 41 k-points) to 6.2 min (bands at 42 k-points) on 16 vCPUs (Intel Xeon), summing to 14 min.", "BoltzTraP2, band interpolation and Boltzmann transport, 3 runs (44 atoms, 68 bands): from 54 s (111 irreducible k-points) to 73 s (207 irreducible k-points) on 4 vCPUs (AMD EPYC), summing to 3.2 min.", "Together these used 16 vCPU-hours."]}}